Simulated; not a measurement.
{"formula": "SrAgSi2", "space_group": "Cmcm", "property": "relaxed structure and formation energy", "method": {"name": "r²SCAN", "program": "dft", "known_error": "On alloys and other crystals with few anions or none in our tests, it missed measured formation enthalpies by 0.05 eV per atom and volumes by 1.5% on average. Its competing phases and elements may have used any of our builds. Put on one zero, their energies agreed within 0.13 meV per atom in nine of ten, but about one magnetic run in fifty ended in another state."}, "notes": ["A learned potential took the relaxation's first steps, and DFT finished it. No distortion of lower symmetry was looked for, except any that an order of spins or orbitals brings, so the crystal may be unstable against one.", "The hull is built from a list of measured and predicted phases of these elements, in the same method. Most of those were relaxed by a learned potential and then loosely by DFT, which in a few left the potential's cell as it was.", "In our tests the cohesive energies of 22 transition metals missed by 0.4 eV per atom on average, and a compound carries its elements' errors in proportion.", "The states at the Fermi level are averaged over about 0.1 eV.", "A label such as Si1 counts that element's sites, in the structure's order.", "The formation energy is relative to fcc Sr (ferromagnetic in r²SCAN, unlike the real metal; the moments lower that metal by about 8 meV per Sr atom), fcc Ag and diamond Si.", "Our list of phases has no other structure of this formula, so none was compared."], "values": {"formation_energy_eV_per_atom": -0.354, "energy_above_hull_meV_per_atom": 45, "cohesive_energy_eV_per_atom": 3.85, "band_gap_eV": 0.0, "states_at_fermi_level_per_eV_per_atom": 0.24, "unenhanced_sommerfeld_coefficient_mJ_per_K2_per_mol_of_atoms": 0.57, "density_g_per_cm3": 4.93, "volume_Å3_per_atom": 21.21, "magnetic_order": "none", "dimensions_of_bonding": 3, "is_polar": false, "nearest_neighbours_Å": {"Si–Si": 2.35, "Ag–Si": 2.59, "Sr–Si": 3.26}, "neighbours": {"Sr": "10 Si (2 at 3.26, 4 at 3.32 and 4 at 3.35 Å) and 4 Ag (2 at 3.38 and 2 at 3.39 Å) [1 more Si at 3.99 Å]", "Ag": "4 Si (2 at 2.59 and 2 at 2.67 Å), 4 Ag at 3.12 Å and 4 Sr (2 at 3.38 and 2 at 3.39 Å)", "Si1": "1 Si at 2.35 Å, 4 Ag (2 at 2.59 and 2 at 2.67 Å) and 4 Sr at 3.32 Å", "Si2": "3 Si (1 at 2.35 and 2 at 2.46 Å) and 6 Sr (2 at 3.26 and 4 at 3.35 Å)"}, "lowest_mixture_of_other_formulas": [{"formula": "Sr2AgSi3", "space_group": "Fmmm", "share_of_atoms": 0.75, "formation_energy_eV_per_atom": -0.532, "structure_is_by_analogy": true}, {"formula": "Ag", "share_of_atoms": 0.125}, {"formula": "Si", "share_of_atoms": 0.125}], "energy_above_that_mixture_meV_per_atom": 45}, "structure": {"cell": {"a": 4.481, "b": 17.428, "c": 4.345}, "sites": [["Sr", "4c", 0, 0.103, 0.25], ["Ag", "4c", 0, 0.7487, 0.25], ["Si", "4c", 0, 0.3322, 0.25], ["Si", "4c", 0, 0.4669, 0.25]], "relaxed_in": "r²SCAN", "before_relaxation": {"source": "a calculated one from the Alexandria database", "space_group": "Cmcm", "cell": {"a": 4.509, "b": 17.534, "c": 4.349}, "sites": [["Sr", "4c", 0, 0.1025, 0.25], ["Ag", "4c", 0, 0.7495, 0.25], ["Si", "4c", 0, 0.3319, 0.25], ["Si", "4c", 0, 0.4667, 0.25]]}}, "notes_on_the_results": {"notes": ["No moments survive from a start with parallel spins."]}, "run_times": {"relaxation_and_ground_state": ["The learned potential PET-MAD, first guess at the structure, which DFT may not use (8 atoms): 12 s on 4 vCPUs (AMD EPYC).", "r²SCAN single point, 4 runs (8 atoms): from 7 s (196 k-points, light settings) to 14 s (196 k-points, spin-polarised, light settings) on 4 vCPUs (AMD EPYC), summing to 42 s.", "r²SCAN relaxation, 2 runs (8 atoms): 9 s (280 k-points, 6 steps) and 9 s (512 k-points, 4 steps) on 16 vCPUs (AMD EPYC).", "r²SCAN single point with band energies (8 atoms, 270 k-points, bands at 238 k-points): 7 s on 16 vCPUs (AMD EPYC).", "Together these used 10 vCPU-minutes."]}}